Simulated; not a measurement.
{"material": "amorphous Mg₀.₈Ta₀.₂O₁.₃ on SiGe₃", "family": "amorphous insulators on silicon, germanium and other cubic channels", "design": {"channel": "SiGe3", "host": "Mg", "guest": "Ta", "share": 0.2, "nitrogen": 0}, "what": "one periodic stack of amorphous Mg₀.₈Ta₀.₂O₁.₃ and SiGe₃(001), with two interfaces", "formula": "Mg48Ta12Ge64O94Si24", "method": "A stack is periodic, with two abrupt interfaces on SiGe₃(001), and has no native oxide, interlayer, hydrogen or fixed charge. The insulator has just enough extra anions to take the electrons of the faces' cut bonds. The channel is an unstrained, ordered cell of eight atoms, and not a random alloy. The insulator was melted and quenched between the faces by the learned potential PET-MAD, with every mass set to 25 u, under restraints that keep the channel whole, its back bonds free of anions, the anions apart and the film unpolarised. Then r²SCAN relaxed it for up to about eight steps at one k-point, with the channel's inner planes held, and lined up the two sides by the potentials at their atoms. The insulator's edges are medians over 6 cells of the glass alone, which PET-MAD quenched and r²SCAN relaxed. They are from PBE0 with 1/ε∞ of exact exchange, in one snapshot of PET-MAD's zero-point and 300 K vibrations. The channel's edges are HSE06's at r²SCAN's lattice, with the valence edge raised as spin–orbit coupling raises r²SCAN's. The code is our DFT code, but for the channel's lattice and spin–orbit shift and the glass's ε∞, which are VASP's.", "check_against_measurements": {"summary": "This method failed its check, against internal photoemission from one group on 12 channels and photoemission from seven groups on silicon. Between channels, a change in the insulator's conduction edge over the channel's valence edge was 0.68 eV off (root mean square), where 0.5 was allowed and predicting no change gives 0.70. A change of insulator was 0.69 eV off for electrons, against 0.64, and 0.87 for holes, against 0.92. Without silica, both were about twice as far off as predicting no change. Against internal photoemission, the conduction edges of insulators other than silica lay 0.5 eV too low on silicon, on average, and 0.5 eV too high on germanium. Barriers for holes were 0.7 eV too high on average, and Al₂O₃'s and HfO₂'s on silicon 0.9 to 2.3 eV too high. Nine of the alloy channels weren't compared, SiGe among them. The channel's gap, which the barrier for electrons subtracts, is unchecked, as are the density, the permittivity and the bonds.", "properties": {}}, "caveats": ["The potential feels no long-range field, and it sets where the ions near the interface end up, and so the interface's dipole. Melting eight pairs again in r²SCAN moved their mean barriers by up to 0.7 eV, and the standard errors leave that out.", "A stack has a gap if r²SCAN gives it over 0.3 eV at its one k-point. The others are averaged in, and the mean is unsound if they are the majority.", "By our own rule, a cell is partly crystallised if its cations' strongest Bragg peak is over half a perfect crystal's. Glassy ones have 0.15 to 0.4 of it, and some lie between.", "The hybrid's gaps of these glasses can miss those of real films by about 2 eV either way. Silica's is 9.9 eV against a measured 8.9 (Afanas'ev and Stesmans, 2000)."], "this_stack": {"electron_barrier_ev": 2.107, "hole_barrier_ev": 3.214, "r2scan_gap_at_one_k_point_ev": 1.174}, "mean_of_all_stacks": {"electron_barrier_ev": 2.367, "hole_barrier_ev": 2.953, "percent_with_a_gap": 100.0}, "partly_crystallised": false, "strongest_bragg_peak_of_the_cations": 0.259, "mean_atom_of_the_channel_faces": {"bonds_to_insulator_anions": 2.0, "bonds_to_insulator_cations": 0.312, "bonds_along_the_face": 0.0, "share_with_under_four_bonds": 0.0}, "largest_force_left_ev_angstrom": 0.025, "quench_ps": 14.4, "structure_from_learned_potential": {"lattice_angstrom": [[11.229, 0.0, 0.0], [0.0, 11.229, 0.0], [0.0, 0.0, 31.838]], "sites_fractional": [["Ge", 0.0276, 0.0192, 0.4361], ["Ge", 0.2396, 0.235, 0.4367], ["Ge", 0.0152, 0.5014, 0.4365], ["Ge", 0.2318, 0.711, 0.4407], ["Ge", 0.5303, 0.9988, 0.4359], ["Ge", 0.7488, 0.216, 0.448], ["Ge", 0.5311, 0.4974, 0.4455], ["Ge", 0.7282, 0.7271, 0.4468], ["Ge", 0.38, 0.1152, 0.3966], ["Ge", 0.3834, 0.6071, 0.3992], ["Ge", 0.8767, 0.1193, 0.395], ["Ge", 0.8711, 0.6231, 0.3989], ["Si", 0.1316, 0.3733, 0.3925], ["Si", 0.1344, 0.8683, 0.3974], ["Si", 0.6417, 0.3651, 0.4007], ["Si", 0.6378, 0.8622, 0.3941], ["Si", 0.2513, 0.9946, 0.3534], ["Si", 0.2532, 0.4986, 0.3524], ["Si", 0.751, 0.9955, 0.3524], ["Si", 0.7512, 0.4958, 0.3548], ["Ge", 0.9992, 0.2512, 0.3523], ["Ge", 0.9982, 0.7511, 0.3546], ["Ge", 0.505, 0.252, 0.3553], ["Ge", 0.4983, 0.7468, 0.3541], ["Ge", 0.1264, 0.1236, 0.3086], ["Ge", 0.3736, 0.3764, 0.3086], ["Ge", 0.1264, 0.6236, 0.3086], ["Ge", 0.3736, 0.8764, 0.3086], ["Ge", 0.6264, 0.1236, 0.3086], ["Ge", 0.8736, 0.3764, 0.3086], ["Ge", 0.6264, 0.6236, 0.3086], ["Ge", 0.8736, 0.8764, 0.3086], ["Ge", 0.0014, 0.9986, 0.2635], ["Ge", 0.2486, 0.2514, 0.2635], ["Ge", 0.0014, 0.4986, 0.2635], ["Ge", 0.2486, 0.7514, 0.2635], ["Ge", 0.5014, 0.9986, 0.2635], ["Ge", 0.7486, 0.2514, 0.2635], ["Ge", 0.5014, 0.4986, 0.2635], ["Ge", 0.7486, 0.7514, 0.2635], ["Ge", 0.3736, 0.1236, 0.2195], ["Ge", 0.3736, 0.6236, 0.2195], ["Ge", 0.8736, 0.1236, 0.2195], ["Ge", 0.8736, 0.6236, 0.2195], ["Si", 0.1264, 0.3764, 0.2194], ["Si", 0.1264, 0.8764, 0.2194], ["Si", 0.6264, 0.3764, 0.2194], ["Si", 0.6264, 0.8764, 0.2194], ["Si", 0.2486, 0.9986, 0.1763], ["Si", 0.2486, 0.4986, 0.1763], ["Si", 0.7486, 0.9986, 0.1763], ["Si", 0.7486, 0.4986, 0.1763], ["Ge", 0.0014, 0.2514, 0.1763], ["Ge", 0.0014, 0.7514, 0.1763], ["Ge", 0.5014, 0.2514, 0.1763], ["Ge", 0.5014, 0.7514, 0.1763], ["Ge", 0.1264, 0.1236, 0.1323], ["Ge", 0.3736, 0.3764, 0.1323], ["Ge", 0.1264, 0.6236, 0.1323], ["Ge", 0.3736, 0.8764, 0.1323], ["Ge", 0.6264, 0.1236, 0.1323], ["Ge", 0.8736, 0.3764, 0.1323], ["Ge", 0.6264, 0.6236, 0.1323], ["Ge", 0.8736, 0.8764, 0.1323], ["Ge", 0.0028, 0.0009, 0.0851], ["Ge", 0.2479, 0.2522, 0.086], ["Ge", 0.9925, 0.5086, 0.0902], ["Ge", 0.2514, 0.7527, 0.0876], ["Ge", 0.4978, 0.0019, 0.0859], ["Ge", 0.7456, 0.2552, 0.0866], ["Ge", 0.5041, 0.4997, 0.0849], ["Ge", 0.7455, 0.757, 0.0854], ["Ge", 0.3705, 0.124, 0.0391], ["Ge", 0.3803, 0.6324, 0.0428], ["Ge", 0.8715, 0.1298, 0.0433], ["Ge", 0.8764, 0.6333, 0.0429], ["Si", 0.1217, 0.3916, 0.0501], ["Si", 0.1371, 0.8794, 0.0426], ["Si", 0.6307, 0.3823, 0.0389], ["Si", 0.6262, 0.8861, 0.041], ["Si", 0.2736, 0.9748, 0.9957], ["Si", 0.2371, 0.5173, 0.0078], ["Si", 0.7364, 0.0238, 0.9997], ["Si", 0.7756, 0.4951, 0.9992], ["Ge", 0.9818, 0.2872, 0.0061], ["Ge", 0.0295, 0.7374, 0.9996], ["Ge", 0.5181, 0.2351, 0.9943], ["Ge", 0.4884, 0.7732, 0.9946], ["O", 0.2702, 0.7382, 0.4935], ["Mg", 0.5675, 0.6121, 0.6984], ["Mg", 0.1818, 0.1687, 0.5218], ["O", 0.1735, 0.8012, 0.7821], ["Mg", 0.0469, 0.7704, 0.6613], ["O", 0.9514, 0.9449, 0.5631], ["O", 0.9102, 0.8711, 0.651], ["Mg", 0.2997, 0.7391, 0.6876], ["O", 0.6465, 0.2038, 0.6403], ["Ta", 0.3411, 0.0343, 0.5754], ["O", 0.7444, 0.4579, 0.7936], ["Mg", 0.664, 0.188, 0.9201], ["Ta", 0.5563, 0.0602, 0.6674], ["Mg", 0.1747, 0.3638, 0.939], ["Ta", 0.0596, 0.5048, 0.8504], ["Mg", 0.3627, 0.6988, 0.6022], ["Mg", 0.0495, 0.126, 0.6069], ["O", 0.2876, 0.2755, 0.4864], ["O", 0.7899, 0.7127, 0.8018], ["Mg", 0.4259, 0.275, 0.5272], ["O", 0.9596, 0.8655, 0.8199], ["O", 0.9627, 0.6219, 0.6301], ["Mg", 0.8759, 0.5832, 0.6864], ["O", 0.801, 0.8011, 0.8885], ["O", 0.1282, 0.1028, 0.7954], ["Mg", 0.1372, 0.6688, 0.9229], ["Mg", 0.8979, 0.0888, 0.5255], ["O", 0.9062, 0.3538, 0.6532], ["O", 0.2054, 0.0468, 0.6089], ["Mg", 0.8552, 0.203, 0.8617], ["O", 0.9712, 0.3638, 0.8417], ["Mg", 0.4022, 0.4605, 0.5926], ["O", 0.0567, 0.2992, 0.7472], ["O", 0.7754, 0.7979, 0.4917], ["O", 0.6453, 0.1295, 0.9819], ["O", 0.1178, 0.2284, 0.6577], ["Mg", 0.3179, 0.4877, 0.6907], ["Mg", 0.9492, 0.3337, 0.5255], ["O", 0.5963, 0.64, 0.8658], ["O", 0.1992, 0.7172, 0.6391], ["Mg", 0.6465, 0.602, 0.804], ["O", 0.7765, 0.3007, 0.9026], ["Mg", 0.1112, 0.6354, 0.7539], ["O", 0.0561, 0.2504, 0.9599], ["O", 0.8545, 0.2267, 0.7967], ["Mg", 0.5941, 0.4973, 0.5405], ["Mg", 0.9299, 0.8335, 0.515], ["O", 0.4084, 0.4224, 0.887], ["Ta", 0.3844, 0.2585, 0.8871], ["Ta", 0.4912, 0.3546, 0.7549], ["Mg", 0.5792, 0.0089, 0.8497], ["Mg", 0.8357, 0.9698, 0.9043], ["O", 0.2769, 0.6174, 0.7339], ["O", 0.2936, 0.4262, 0.9753], ["O", 0.7684, 0.7881, 0.5921], ["O", 0.368, 0.3717, 0.6456], ["O", 0.2176, 0.0154, 0.9515], ["O", 0.5018, 0.9174, 0.4822], ["O", 0.0039, 0.6898, 0.5382], ["Mg", 0.6319, 0.8593, 0.7542], ["O", 0.6264, 0.6137, 0.4664], ["O", 0.3625, 0.6643, 0.8337], ["O", 0.679, 0.9602, 0.6436], ["Mg", 0.2173, 0.781, 0.8429], ["O", 0.1379, 0.475, 0.6751], ["O", 0.2926, 0.7462, 0.9067], ["O", 0.387, 0.8668, 0.5751], ["O", 0.9994, 0.4594, 0.5674], ["Mg", 0.4866, 0.072, 0.7561], ["Mg", 0.8401, 0.4463, 0.9165], ["O", 0.4237, 0.6366, 0.6646], ["Mg", 0.5283, 0.3223, 0.6596], ["Ta", 0.1846, 0.9463, 0.7537], ["O", 0.1925, 0.4609, 0.8175], ["O", 0.9526, 0.4361, 0.4791], ["Mg", 0.6149, 0.0062, 0.5189], ["O", 0.7392, 0.0542, 0.5602], ["Mg", 0.1419, 0.5626, 0.6201], ["O", 0.9573, 0.9755, 0.4819], ["O", 0.4831, 0.487, 0.7916], ["O", 0.9878, 0.7018, 0.7166], ["O", 0.4319, 0.0949, 0.8719], ["O", 0.9707, 0.0764, 0.8851], ["O", 0.9869, 0.5531, 0.7939], ["Mg", 0.3566, 0.4774, 0.8342], ["O", 0.5084, 0.6032, 0.5807], ["Ta", 0.9118, 0.5933, 0.5743], ["O", 0.1225, 0.1365, 0.4567], ["O", 0.5009, 0.426, 0.4931], ["O", 0.5372, 0.3505, 0.5718], ["O", 0.7134, 0.6429, 0.6666], ["O", 0.5274, 0.9508, 0.7106], ["Mg", 0.4036, 0.6492, 0.7732], ["O", 0.3327, 0.0158, 0.7729], ["O", 0.5679, 0.2307, 0.7824], ["O", 0.6371, 0.1005, 0.4625], ["O", 0.3324, 0.2643, 0.8278], ["Mg", 0.28, 0.2229, 0.6312], ["O", 0.8811, 0.4011, 0.9833], ["O", 0.2329, 0.2297, 0.9064], ["O", 0.148, 0.6194, 0.9867], ["O", 0.0125, 0.7701, 0.9473], ["Mg", 0.6972, 0.6816, 0.9172], ["O", 0.1137, 0.494, 0.9067], ["Ta", 0.8924, 0.7279, 0.8472], ["O", 0.7155, 0.0729, 0.8784], ["O", 0.0244, 0.1916, 0.5487], ["O", 0.828, 0.1453, 0.7188], ["Mg", 0.7203, 0.1407, 0.7702], ["O", 0.2335, 0.8946, 0.7028], ["O", 0.33, 0.3447, 0.7417], ["Mg", 0.9111, 0.8173, 0.7581], ["Mg", 0.0561, 0.9978, 0.8408], ["Mg", 0.888, 0.9963, 0.6943], ["Mg", 0.7525, 0.8098, 0.6704], ["Ta", 0.8902, 0.4022, 0.7828], ["Mg", 0.3631, 0.8662, 0.5126], ["Mg", 0.0981, 0.1166, 0.9245], ["O", 0.5334, 0.7213, 0.9429], ["Ta", 0.0382, 0.3481, 0.6876], ["Mg", 0.6573, 0.6548, 0.605], ["O", 0.2156, 0.9517, 0.8594], ["O", 0.7534, 0.5475, 0.5654], ["Mg", 0.17, 0.6177, 0.5248], ["Ta", 0.827, 0.9469, 0.6012], ["O", 0.5624, 0.6955, 0.7555], ["O", 0.8032, 0.9587, 0.963], ["O", 0.9005, 0.4464, 0.725], ["O", 0.1273, 0.5989, 0.4604], ["O", 0.3006, 0.2198, 0.569], ["O", 0.5578, 0.4334, 0.708], ["Mg", 0.2929, 0.0836, 0.8276], ["O", 0.481, 0.8702, 0.8731], ["O", 0.0175, 0.9773, 0.7377], ["O", 0.7401, 0.553, 0.9545], ["O", 0.4269, 0.0808, 0.6326], ["O", 0.5118, 0.1892, 0.7062], ["Ta", 0.4529, 0.715, 0.8843], ["O", 0.3849, 0.8907, 0.9775], ["O", 0.8935, 0.0885, 0.633], ["O", 0.4968, 0.2431, 0.9379], ["O", 0.0762, 0.6851, 0.8587], ["Mg", 0.327, 0.9417, 0.9068], ["Mg", 0.9789, 0.1429, 0.7604], ["Mg", 0.6198, 0.1952, 0.5787], ["O", 0.259, 0.5602, 0.5745], ["Mg", 0.2027, 0.2978, 0.7847], ["O", 0.2696, 0.013, 0.5222], ["O", 0.4966, 0.1055, 0.5478], ["O", 0.6178, 0.0008, 0.7899], ["Mg", 0.8077, 0.215, 0.6622], ["O", 0.8153, 0.2303, 0.498], ["O", 0.8864, 0.5699, 0.8749], ["O", 0.7808, 0.877, 0.7251]]}, "structure_after_r2scan": {"lattice_angstrom": [[11.229, 0.0, 0.0], [0.0, 11.229, 0.0], [0.0, 0.0, 31.838]], "sites_fractional": [["Ge", 0.0206, 0.0227, 0.4361], ["Ge", 0.2317, 0.2385, 0.4363], ["Ge", 0.01, 0.5009, 0.4353], ["Ge", 0.2236, 0.7155, 0.4401], ["Ge", 0.5201, 0.0018, 0.4342], ["Ge", 0.7376, 0.2186, 0.4471], ["Ge", 0.5247, 0.4988, 0.4458], ["Ge", 0.7179, 0.7321, 0.4451], ["Ge", 0.3725, 0.1195, 0.3964], ["Ge", 0.3765, 0.6088, 0.4003], ["Ge", 0.8707, 0.1215, 0.3952], ["Ge", 0.865, 0.6238, 0.3995], ["Si", 0.1278, 0.3756, 0.3919], ["Si", 0.1289, 0.872, 0.3976], ["Si", 0.6348, 0.3681, 0.4006], ["Si", 0.6299, 0.8662, 0.3932], ["Si", 0.2492, 0.9946, 0.3529], ["Si", 0.2519, 0.4983, 0.3519], ["Si", 0.7492, 0.9953, 0.3518], ["Si", 0.7491, 0.4957, 0.3542], ["Ge", 0.9976, 0.2504, 0.3518], ["Ge", 0.996, 0.7501, 0.3545], ["Ge", 0.5027, 0.2517, 0.3546], ["Ge", 0.4951, 0.745, 0.3535], ["Ge", 0.1264, 0.1236, 0.3086], ["Ge", 0.3736, 0.3764, 0.3086], ["Ge", 0.1264, 0.6236, 0.3086], ["Ge", 0.3736, 0.8764, 0.3086], ["Ge", 0.6264, 0.1236, 0.3086], ["Ge", 0.8736, 0.3764, 0.3086], ["Ge", 0.6264, 0.6236, 0.3086], ["Ge", 0.8736, 0.8764, 0.3086], ["Ge", 0.0014, 0.9986, 0.2635], ["Ge", 0.2486, 0.2514, 0.2635], ["Ge", 0.0014, 0.4986, 0.2635], ["Ge", 0.2486, 0.7514, 0.2635], ["Ge", 0.5014, 0.9986, 0.2635], ["Ge", 0.7486, 0.2514, 0.2635], ["Ge", 0.5014, 0.4986, 0.2635], ["Ge", 0.7486, 0.7514, 0.2635], ["Ge", 0.3736, 0.1236, 0.2195], ["Ge", 0.3736, 0.6236, 0.2195], ["Ge", 0.8736, 0.1236, 0.2195], ["Ge", 0.8736, 0.6236, 0.2195], ["Si", 0.1264, 0.3764, 0.2194], ["Si", 0.1264, 0.8764, 0.2194], ["Si", 0.6264, 0.3764, 0.2194], ["Si", 0.6264, 0.8764, 0.2194], ["Si", 0.2486, 0.9986, 0.1763], ["Si", 0.2486, 0.4986, 0.1763], ["Si", 0.7486, 0.9986, 0.1763], ["Si", 0.7486, 0.4986, 0.1763], ["Ge", 0.0014, 0.2514, 0.1763], ["Ge", 0.0014, 0.7514, 0.1763], ["Ge", 0.5014, 0.2514, 0.1763], ["Ge", 0.5014, 0.7514, 0.1763], ["Ge", 0.1264, 0.1236, 0.1323], ["Ge", 0.3736, 0.3764, 0.1323], ["Ge", 0.1264, 0.6236, 0.1323], ["Ge", 0.3736, 0.8764, 0.1323], ["Ge", 0.6264, 0.1236, 0.1323], ["Ge", 0.8736, 0.3764, 0.1323], ["Ge", 0.6264, 0.6236, 0.1323], ["Ge", 0.8736, 0.8764, 0.1323], ["Ge", 0.0025, 0.0003, 0.0862], ["Ge", 0.2483, 0.2513, 0.0864], ["Ge", 0.9933, 0.5075, 0.0901], ["Ge", 0.2515, 0.7514, 0.0873], ["Ge", 0.4967, 0.0009, 0.0853], ["Ge", 0.7439, 0.2554, 0.0871], ["Ge", 0.5026, 0.4999, 0.0851], ["Ge", 0.7443, 0.7568, 0.0859], ["Ge", 0.3658, 0.1212, 0.038], ["Ge", 0.3759, 0.6271, 0.0414], ["Ge", 0.8686, 0.1261, 0.0447], ["Ge", 0.8722, 0.631, 0.0431], ["Si", 0.1218, 0.3884, 0.0497], ["Si", 0.1324, 0.8767, 0.0426], ["Si", 0.6269, 0.3804, 0.0384], ["Si", 0.624, 0.8824, 0.0399], ["Si", 0.2691, 0.9697, 0.9955], ["Si", 0.2291, 0.5167, 0.0055], ["Si", 0.7339, 0.0234, 0.0], ["Si", 0.7742, 0.4904, 0.9996], ["Ge", 0.9795, 0.2812, 0.0083], ["Ge", 0.0216, 0.7376, 0.9998], ["Ge", 0.5147, 0.2313, 0.9949], ["Ge", 0.4844, 0.7681, 0.994], ["O", 0.2543, 0.744, 0.4935], ["Mg", 0.5459, 0.6153, 0.6968], ["Mg", 0.1628, 0.1786, 0.5211], ["O", 0.1589, 0.8015, 0.7817], ["Mg", 0.0237, 0.7741, 0.6611], ["O", 0.9325, 0.9525, 0.5631], ["O", 0.8848, 0.8741, 0.6512], ["Mg", 0.2781, 0.7414, 0.6868], ["O", 0.6276, 0.2044, 0.6395], ["Ta", 0.3186, 0.0398, 0.575], ["O", 0.7308, 0.4562, 0.7916], ["Mg", 0.6623, 0.1931, 0.9213], ["Ta", 0.5346, 0.0664, 0.6665], ["Mg", 0.1537, 0.3606, 0.9381], ["Ta", 0.0456, 0.5031, 0.849], ["Mg", 0.337, 0.705, 0.6014], ["Mg", 0.0271, 0.1325, 0.607], ["O", 0.2767, 0.2807, 0.4864], ["O", 0.7729, 0.7127, 0.8004], ["Mg", 0.411, 0.2747, 0.5274], ["O", 0.9444, 0.8656, 0.8199], ["O", 0.9388, 0.6309, 0.6309], ["Mg", 0.8537, 0.5913, 0.6867], ["O", 0.7815, 0.8004, 0.8873], ["O", 0.1147, 0.1016, 0.7952], ["Mg", 0.1202, 0.6634, 0.9229], ["Mg", 0.8821, 0.0959, 0.5251], ["O", 0.8882, 0.3534, 0.6519], ["O", 0.1818, 0.0515, 0.6077], ["Mg", 0.8476, 0.2044, 0.8621], ["O", 0.9548, 0.3639, 0.8401], ["Mg", 0.3694, 0.4666, 0.5903], ["O", 0.039, 0.3016, 0.7478], ["O", 0.7603, 0.808, 0.4897], ["O", 0.6422, 0.1294, 0.9826], ["O", 0.0975, 0.2285, 0.6588], ["Mg", 0.2948, 0.4905, 0.689], ["Mg", 0.93, 0.3448, 0.5278], ["O", 0.5807, 0.6304, 0.8637], ["O", 0.1751, 0.7197, 0.6387], ["Mg", 0.6296, 0.5979, 0.8016], ["O", 0.7813, 0.3014, 0.9057], ["Mg", 0.0925, 0.6408, 0.7525], ["O", 0.0468, 0.2404, 0.9612], ["O", 0.8407, 0.2241, 0.7969], ["Mg", 0.5745, 0.4962, 0.5434], ["Mg", 0.9134, 0.842, 0.5142], ["O", 0.4036, 0.4157, 0.885], ["Ta", 0.3728, 0.254, 0.8878], ["Ta", 0.4758, 0.3497, 0.7475], ["Mg", 0.5665, 0.006, 0.8516], ["Mg", 0.823, 0.9694, 0.9031], ["O", 0.2566, 0.6177, 0.7328], ["O", 0.2781, 0.4341, 0.969], ["O", 0.7602, 0.7841, 0.5883], ["O", 0.342, 0.3783, 0.6433], ["O", 0.2113, 0.0097, 0.9514], ["O", 0.4851, 0.9226, 0.4806], ["O", 0.9815, 0.6979, 0.5376], ["Mg", 0.6128, 0.8617, 0.7554], ["O", 0.6168, 0.619, 0.4646], ["O", 0.3505, 0.6586, 0.8325], ["O", 0.6536, 0.9603, 0.6404], ["Mg", 0.2055, 0.7751, 0.8425], ["O", 0.1154, 0.4775, 0.6735], ["O", 0.279, 0.7361, 0.9059], ["O", 0.366, 0.8729, 0.5743], ["O", 0.9698, 0.4742, 0.5689], ["Mg", 0.4714, 0.0743, 0.7566], ["Mg", 0.8579, 0.4445, 0.9182], ["O", 0.4029, 0.6434, 0.6631], ["Mg", 0.5108, 0.338, 0.6473], ["Ta", 0.1697, 0.9473, 0.7537], ["O", 0.1832, 0.4533, 0.8214], ["O", 0.9613, 0.4322, 0.4794], ["Mg", 0.5971, 0.0103, 0.5173], ["O", 0.7207, 0.0568, 0.559], ["Mg", 0.1125, 0.5663, 0.6183], ["O", 0.9483, 0.9838, 0.4822], ["O", 0.4696, 0.4835, 0.7854], ["O", 0.9672, 0.7075, 0.7169], ["O", 0.4172, 0.0882, 0.8736], ["O", 0.9609, 0.0741, 0.8849], ["O", 0.976, 0.5493, 0.7929], ["Mg", 0.3537, 0.4662, 0.8314], ["O", 0.4827, 0.6055, 0.58], ["Ta", 0.8824, 0.611, 0.5753], ["O", 0.1119, 0.1433, 0.4558], ["O", 0.4961, 0.425, 0.4937], ["O", 0.5174, 0.3517, 0.5768], ["O", 0.6908, 0.6532, 0.6657], ["O", 0.5142, 0.9569, 0.7104], ["Mg", 0.3867, 0.6459, 0.7716], ["O", 0.3186, 0.0141, 0.7729], ["O", 0.555, 0.2336, 0.7786], ["O", 0.6257, 0.1034, 0.4614], ["O", 0.321, 0.2567, 0.8281], ["Mg", 0.258, 0.2273, 0.6316], ["O", 0.8815, 0.397, 0.9861], ["O", 0.2199, 0.2289, 0.9064], ["O", 0.1382, 0.62, 0.9867], ["O", 0.0, 0.7682, 0.9473], ["Mg", 0.6892, 0.6627, 0.9135], ["O", 0.0664, 0.485, 0.9091], ["Ta", 0.8737, 0.7276, 0.8462], ["O", 0.7034, 0.0765, 0.8785], ["O", 0.0057, 0.2004, 0.5492], ["O", 0.812, 0.1499, 0.7186], ["Mg", 0.7054, 0.1398, 0.7711], ["O", 0.2181, 0.8985, 0.7025], ["O", 0.311, 0.3436, 0.7402], ["Mg", 0.8926, 0.8221, 0.7583], ["Mg", 0.0445, 0.9947, 0.8408], ["Mg", 0.872, 0.001, 0.6944], ["Mg", 0.7255, 0.82, 0.6726], ["Ta", 0.8759, 0.3989, 0.7815], ["Mg", 0.3452, 0.8746, 0.5115], ["Mg", 0.0885, 0.1094, 0.9251], ["O", 0.5246, 0.7115, 0.9422], ["Ta", 0.0172, 0.3512, 0.6875], ["Mg", 0.6308, 0.664, 0.6044], ["O", 0.2036, 0.9462, 0.8592], ["O", 0.7279, 0.5511, 0.5668], ["Mg", 0.1443, 0.6251, 0.523], ["Ta", 0.8071, 0.9484, 0.6006], ["O", 0.5448, 0.6977, 0.754], ["O", 0.8026, 0.9658, 0.9623], ["O", 0.8839, 0.4494, 0.7236], ["O", 0.1149, 0.607, 0.4582], ["O", 0.2821, 0.2256, 0.569], ["O", 0.5391, 0.4347, 0.7009], ["Mg", 0.281, 0.0791, 0.8282], ["O", 0.4685, 0.8628, 0.8727], ["O", 0.0019, 0.9793, 0.7373], ["O", 0.7434, 0.5478, 0.9545], ["O", 0.4037, 0.0845, 0.6323], ["O", 0.4877, 0.1939, 0.7045], ["Ta", 0.4403, 0.7069, 0.8839], ["O", 0.3789, 0.8843, 0.9774], ["O", 0.8715, 0.0907, 0.6325], ["O", 0.4898, 0.24, 0.9386], ["O", 0.0621, 0.6807, 0.8585], ["Mg", 0.3184, 0.9368, 0.9059], ["Mg", 0.9649, 0.1433, 0.7605], ["Mg", 0.6054, 0.1927, 0.5779], ["O", 0.2313, 0.5664, 0.5729], ["Mg", 0.1896, 0.2923, 0.7848], ["O", 0.2503, 0.0208, 0.5214], ["O", 0.4788, 0.1098, 0.5469], ["O", 0.6, 0.0021, 0.7914], ["Mg", 0.7875, 0.2181, 0.6623], ["O", 0.7978, 0.2385, 0.498], ["O", 0.8637, 0.5719, 0.8729], ["O", 0.7622, 0.8863, 0.7264]]}, "definitions": "The barrier for holes is the channel's valence edge less the insulator's, and that for electrons is the insulator's conduction edge less the channel's. By our own rule, the glass's valence edge passes over one filled level for every 20 anions, which in oxides usually puts it 0.2 to 0.7 eV under the highest, and with nitrogen can put it further. Its conduction edge passes over up to as many empty levels that are spread over fewer than ten atoms.", "run_times": ["r²SCAN and HSE06 on the channel's crystal in our DFT code (8 atoms): 227 s on 16 vCPUs (AMD EPYC).", "melt, quench and vibrations of the glass with PET-MAD, 6 runs (115 atoms): 1,229 to 3,295 s each on 4 vCPUs (AMD EPYC, Intel Xeon).", "r²SCAN relaxation of the glass in our DFT code, 6 runs (115 atoms): 214 to 335 s each on 16 vCPUs (AMD EPYC, Intel Xeon).", "levels of the glass in our DFT code, once with HSE06 and twice with dielectric-dependent PBE0, 6 runs (115 atoms): 270 to 458 s each on 16 vCPUs (AMD EPYC, Intel Xeon).", "melt and quench of the insulator on the channel with PET-MAD, 10 runs (242 atoms): 1,206 to 2,637 s each on 16 vCPUs (AMD EPYC).", "r²SCAN relaxation of the stack in our DFT code, 10 runs (242 atoms): 223 to 637 s each on 16 vCPUs (AMD EPYC, Intel Xeon)."]}